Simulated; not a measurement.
{"formula": "LiBO2", "space_group": "P2_1/c", "property": "relaxed structure and ground state", "method": {"name": "PBE0", "program": "dft", "in_general": "The crystal is relaxed with density functional theory in a plane-wave PAW code, using PBE0, a hybrid functional with a quarter of exact exchange, with spin. DFT starts from a learned potential's guess (PET-MAD or PET-OMat) where that lies near the starting structure, and from the starting structure too where the guess goes far. A few collinear magnetic orders are tried wherever a moment survives, and the relaxation keeps the starting symmetry unless such an order lowers it. All this is at 0 K, for perfectly ordered crystals, without zero-point energy, spin–orbit coupling, a Hubbard U or long-range dispersion forces. Here r²SCAN relaxes each crystal first and searches its magnetic orders. PBE0 then relaxes it again on a coarser k-mesh, and its energy is corrected to the usual mesh by the change that r²SCAN shows between the two. In HSE06, where we tested it, that leaves an error of about 2 meV per atom in an insulator, and up to 20 in a metal. Where both functionals give a crystal no moments and a gap of over 0.15 eV, and r²SCAN shows that the coarser mesh displaces its structure, that is corrected in the same way."}, "structure": {"cell": {"a": 5.677, "b": 4.352, "c": 6.602, "beta": 110.67}, "sites": [["Li", "4e", 0.0604, 0.2141, 0.1463], ["B", "4e", 0.3734, 0.6787, 0.2219], ["O", "4e", 0.1393, 0.7221, 0.6688], ["O", "4e", 0.4129, 0.1403, 0.735]], "relaxed_in": "PBE0", "starting_structure": "a measured one from the Crystallography Open Database", "before_relaxation": {"space_group": "P2_1/c", "cell": {"a": 5.838, "b": 4.348, "c": 6.449, "beta": 115.12}, "sites": [["Li", "4e", 0.0678, 0.2131, 0.1563], ["B", "4e", 0.3767, 0.6735, 0.228], ["O", "4e", 0.1452, 0.7259, 0.6831], ["O", "4e", 0.4154, 0.145, 0.7408]]}}, "values": {"volume_Å3_per_atom": 9.54, "density_g_per_cm3": 2.17, "formation_energy_eV_per_atom": -2.477, "band_gap_eV": 7.87, "least_direct_gap_eV": 7.87, "magnetic_order": "none"}, "measured": ["Measured at an unlisted temperature: a = 5.838 Å, b = 4.348 Å, c = 6.449 Å and β = 115.12° (Zachariasen, Acta Crystallographica 17, 749, 1964; COD 2310701). The relaxed volume is 3.0% larger. In the measured cell, the relaxed fractional coordinates put every atom within 0.09 Å of its measured place."], "notes_on_the_results": {"notes": ["Relaxed LiBO₂: space group P2_1/c, 16 atoms in the primitive cell, 9.54 Å³ per atom, 2.17 g/cm³", "Neighbours: Li has 5 O (4 at 1.94 to 1.99 and 1 at 2.49 Å). B has 3 O (1 at 1.32, 1 at 1.39 and 1 at 1.40 Å). O1 has 1 B at 1.32 Å and 4 Li (3 at 1.94 to 1.99 and 1 at 2.49 Å). O2 has 2 B at 1.39 and 1.40 Å (133° apart) and 1 Li at 1.98 Å. The shortest Li–Li distance is 2.60 Å and Li–B 2.62 Å.", "Formation energy: −2.477 eV per atom, from bcc Li (space group Im-3m), α-rhombohedral B (space group R-3m) and O₂ molecules.", "Magnetism: no moments.", "r²SCAN had relaxed the crystal to 9.21 Å³ per atom.", "Band gap (PBE0): 7.87 eV, direct, at Γ. On this structure r²SCAN's gap is 5.89 eV, and direct."]}, "run_times": {"this_calculation": ["r²SCAN single point, 3 runs (16 atoms): from 3 s (24 k-points) to 9 s (294 k-points) on 4 vCPUs, summing to 18 s.", "r²SCAN single point (16 atoms, 270 k-points): 10 s on 16 vCPUs (Intel Xeon).", "r²SCAN relaxation (16 atoms, 72 k-points, 6 steps): 7 s on 4 vCPUs (AMD EPYC 9R45).", "PBE0 relaxation, 2 runs (16 atoms, 24 k-points): 10 s (2 steps) and 18 s (9 steps) on 16 vCPUs.", "r²SCAN single point with band energies (16 atoms, 64 k-points, bands at 128 k-points): 4 s on 16 vCPUs (AMD EPYC).", "r²SCAN single point with band energies (16 atoms, 64 k-points, bands at 5 k-points): 7 s on 4 vCPUs (Intel Xeon).", "PBE0 single point with band energies (16 atoms, 36 k-points, bands at 2 k-points): 10 s on 16 vCPUs (AMD EPYC).", "Together these used 16 vCPU-minutes."]}}